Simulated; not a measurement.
{"formula": "C20H4F10O6", "space_group": "P2_1/c", "property": "point defect", "of": {"defect": "Cl on F's site", "site": ["F", "4e", 0.0997, 0.0327, 0.6674]}, "method": {"name": "HSE06 supercell at one k-point, with the atoms held where r²SCAN+rVV10 left them after a search in PBEsol, and corrected for its size", "program": "VASP 6.6.1, with our DFT code for the band gap and the permittivities, and pydefect 0.10.1 for the correction"}, "notes": ["VASP then ran HSE06 on one of the defect's structures and on the perfect cell, with the atoms held. Those are the states that were stable in r²SCAN or might become so, and the hybrid hasn't tested any other charge. The valence-band top is the perfect cell's highest level, moved by r²SCAN's step from its k-point to the true top, and the gap of 4.7 eV is HSE06's by our DFT code.", "An electron that might trap itself beside it wasn't sought. Only the nearest neighbours are listed, so longer bonds may be left out.", "The remaining notes are on the crystal's structure and ground state.", "In a crystal of molecules, the gap in r²SCAN+rVV10 was typically 35 to 45% narrower than by G₀W₀ in our tests."], "caution": "Some of these results are doubtful; see the notes after them.", "structure": {"cell": {"a": 5.846, "b": 9.977, "c": 16.893, "beta": 108.88}, "sites": [["C", "4e", 0.0089, 0.187, 0.381], ["C", "4e", 0.0348, 0.0758, 0.3355], ["C", "4e", 0.1468, 0.1993, 0.8831], ["C", "4e", 0.2023, 0.0779, 0.2932], ["C", "4e", 0.3144, 0.1983, 0.8411], ["C", "4e", 0.3433, 0.1906, 0.2957], ["C", "4e", 0.3313, 0.6954, 0.4229], ["C", "4e", 0.409, 0.6732, 0.9564], ["C", "4e", 0.4746, 0.1878, 0.1784], ["C", "4e", 0.4674, 0.5618, 0.984], ["H", "4e", 0.1483, 0.6741, 0.4228], ["H", "4e", 0.4552, 0.6175, 0.4574], ["O", "4e", 0.2757, 0.1854, 0.1282], ["O", "4e", 0.3141, 0.6881, 0.3353], ["O", "4e", 0.4704, 0.6908, 0.2369], ["F", "4e", 0.0997, 0.0327, 0.6674], ["F", "4e", 0.1219, 0.0927, 0.9272], ["F", "4e", 0.1469, 0.6847, 0.0768], ["F", "4e", 0.2314, 0.5305, 0.7515], ["F", "4e", 0.4558, 0.0914, 0.8471]], "relaxed_in": "r²SCAN+rVV10", "starting_structure": "a measured one from the Crystallography Open Database"}, "values": {"host_band_gap_eV": 4.66, "stable_charges": [0], "transition_levels": []}, "ground_state": {"method": "r²SCAN+rVV10", "program": "our DFT code", "energy_above_hull_meV_per_atom": 429, "magnetic_order": "none"}, "notes_on_the_results": {"notes": ["Charges from +2 to −2 were calculated, in a supercell of 160 atoms whose images lie 11.6 Å apart. There, at one mean-value k-point, away from Γ, VASP relaxed 16 defect structures with PBEsol, and then, with r²SCAN+rVV10, the best at each charge that the defect held. A relaxation stops, often at its first step in the second functional, once it is predicted to gain under 4 meV more in the first or 8 meV in the second, and that gain is counted. One that runs out of steps may have up to 50 meV left. The size correction (after Kumagai and Oba) uses a static permittivity of 2.4 to 3.2 by axis. Of three sites it is on the one that is lowest at a charge of 0, by 0.01 and 0.09 eV in PBEsol. Its other charges were started only there, and on another site its levels may differ. Of the five sites that F has, only three were calculated.", "The defect is neutral at every Fermi level, with no level found in the gap. No positive state was found to be stable in the gap. No negative state was found to be stable in the gap.", "Counting from the valence-band top, the study from r²SCAN+rVV10's energies, in the same gap, has no level in the gap.", "At a charge of 0, it has 1 C at 1.70 Å, where F had 1 C at 1.33 Å, and lies 0.4 Å off the site.", "HSE06 often makes so wide a gap too narrow, by a few tenths of an eV or, in the widest, by over 2 eV, so levels may lie further from one edge or both than is given, and one just inside the true gap may be missed.", "The remaining notes are on the crystal's structure and ground state.", "Its volume ends 5% smaller than in the measured structure from which it began. The calculation leaves out thermal and zero-point expansion."], "on_the_method": {"known_error": "This sort of defect wasn't checked systematically, but donors' levels deeper than 0.1 eV were 0.3 eV from measured ones on average, and anion vacancies' 0.5 eV."}}, "run_times": {"this_property": ["Our DFT code, r²SCAN single point, 2 runs (80 atoms): 10 s (12 k-points) and 39 s (48 k-points) on 16 vCPUs (Intel Xeon).", "Our DFT code, r²SCAN single point with band energies, 3 runs (80 atoms): from 29 s (12 k-points, bands at 20 k-points) to 36 s (12 k-points, bands at 46 k-points) on 16 vCPUs (Intel Xeon), summing to 94 s.", "Our DFT code, HSE06 single point with band energies (80 atoms, 6 k-points, bands at 1 k-point): 3.0 min on 32 vCPUs (Intel Xeon).", "Our DFT code, r²SCAN DFPT Γ-point phonons, permittivity and Born charges with their ground state (80 atoms, 12 k-points, further k-points of its own for the field's response): 7.8 min on 16 vCPUs (Intel Xeon).", "pydefect, finite-size charge corrections, 11 runs: 2 to 3 s each on 4 vCPUs (AMD EPYC), summing to 23 s.", "Its runs, timed or not, include those on the perfect crystal, and the semilocal search for the defect's structures."]}}